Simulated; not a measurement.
{"subject": "A step of wet etching: the Ge–Si bond of Ge(OH)F₂–SiH₃, attacked in water by water, with 3 further water molecules", "context": "The cluster is a free molecule that stands for one site of SiGe, with no lattice to hold it. The etchant is met in rinses and every aqueous bath. Clusters and etchants are crossed systematically, so this needn't be a workable etch, and one step's rate isn't a film's etch rate.", "cluster_smiles": "[OH][Ge:1]([F])([F])[SiH3:2]", "etchant_smiles": "[OH2:3]", "numbered_atoms": "1 is the centre, 2 leaves it, and 3 or an atom like it attacks. Protons on N, O, S and halogens are free to move, so the names are of the starting forms.", "total_charge": 0, "method": {"search": "A learned potential (OrbMol-v2), with a correction for the solvent that we fitted to DFT, searched at random for the complexes, intermediates and saddles, with protons passing directly or by way of the other molecules. It kept only paths on which the named etchant breaks the named bond, though a water may bind the centre too, and which leave the cluster's other bonds whole. So an attack by another of the molecules, on another bond or on a capping group may be faster. Most of that search ran on a quicker network that we taught to copy the potential, which then refined the lowest. All structures are closed shells, so no path by way of radicals, or of the solid's own electrons and holes, was searched.", "structures_and_vibrations": "B3LYP-D4 in PySCF, in a C-PCM continuum of water with SMD's radii (but at least 2 Å for metals), then converged the lowest candidates, followed each saddle downhill to both its ends by relaxations in short steps, and gave the vibrations, by differences of its forces. Its basis is def2-SVP on H to F, and def2-TZVP on heavier atoms without the main groups' f functions, with diffuse functions on N, chalcogens and halogens. Every structure, vibration and energy here is from DFT or beyond. ", "energies": "Final energies are single points by PySCF, in the def2-TZVPD basis with density fitting, in SMD's continuum of water at 25 °C, with SMD18's radii for Br and I and at least 2 Å for each metal. Elements past Kr have def2's scalar-relativistic core potentials, and there is no other relativity, no spin–orbit coupling and no counterpoise correction. The second continuum is C-PCM, with 1.2 times the van der Waals radii (1.32 Å for H, and at least 2.4 Å for metals) and no surface tensions. The values in a vacuum are on the same structures. There most ions with two or more negative charges don't bind their last electrons, which only the basis holds in. CCSD(T) is a composite estimate of its basis limit in a vacuum, with ωB97M-V's solvation energy added: Hartree–Fock in quadruple zeta, MP2's correlation extrapolated from triple and quadruple zeta (both by PySCF), and Psi4's DLPNO-CCSD(T) less its local MP2 in triple zeta, with its normal cut-offs, but for a tight one on pairs and looser ones on triples. The bases are jun-cc-pV(n+d)Z for H, B to F and Al to Cl, cc-pwCVnZ for the d block, and aug-cc-pwCVnZ less its highest diffuse shell for the heavier p block, with core potentials from Cu on. The d block's outer cores and the heavier p block's d shells are correlated, and other cores are frozen. On 14 small reactions of ours, the local approximation was 0.014 eV (0.6% of their mean size) from canonical CCSD(T) on average, and at most 0.04 eV (3%), and bound every complex a little too weakly.", "charges_and_bond_orders": "Charges, Wiberg's bond orders (both in intrinsic atomic orbitals) and frontier levels are ωB97M-V's in SMD. Atoms are numbered by their lines in that point's own structure, and angles are in degrees.", "free_energies": "A free energy adds to each method's energy the zero-point and thermal terms of a rigid rotor and harmonic oscillator, with Grimme's free-rotor entropy for soft modes, at 1 mol/L. Each state is the lowest arrangement that was found for it, with no symmetry number or entropy of conformers, so values are for one bond. Changes of conformer and of hydrogen bonds, the moves of protons away from an intermediate's centre or within the reactants' and products' complexes, and a metal's uptake of water are all taken to be fast.", "barriers_and_rates": "The barrier is the largest rise in free energy along the path, from the separate reactants, their complex, or any intermediate that is reached before that rise's top. B3LYP-D4, with estimated thermal terms, judges which minima off the path are so reached. But where such a minimum seemed deep enough to raise the barrier, and its way in lay within about 30 kJ/mol of that top, ωB97M-V at 25 °C settles it for all methods. Every method's barrier is along the path that is lowest by ωB97M-V, which needn't be its own lowest. Rates are Eyring's, with no tunnelling or recrossing. The continuum is that of pure water at 25 °C at every temperature, which is a rough stand-in for a hot or concentrated bath, and its own entropy is counted in the energy. Bringing molecules together costs a gas's entropy here, so a barrier from the separate reactants probably grows too fast with temperature, by roughly 15 kJ/mol in 100 K, and these rates give no reliable activation energy."}, "known_errors": "These calculations missed their check against measurements, in every method. On 31 measured rates of molecules in water, ωB97M-V's barriers are 13 kJ/mol (17%) off on average, which is over a hundredfold in rate. It orders 49 of 53 clearly different pairs of molecules' rates rightly, but its differences are about as far off as the measured ones are large. Against 19 etch rates of Si, Ge and their compounds, each taken as one site's barrier, it's 27 kJ/mol (30%) off, and orders only 16 of 21 clear pairs rightly, so it doesn't predict selectivities. Its 22 activation energies are 30 kJ/mol (51%) too low on average. No molecule tested an oxidation, fluoride's attack on Si, or any bond of Si or Ge but Si–O, and nothing tested HfO₂, ZrO₂, a low-k film or any III–V compound but AlN. For bonds of Ge, ωB97M-V rightly makes SiGe slower than Si in TMAH, but with a barrier 40 kJ/mol (46%) too high. That of Ge in H₂O₂ is 57 (83%) too high, which wrongly makes it slower than Si there, though it really etches far faster. In our own tests, three new searches in place of the one, with an earlier and less thorough way of following them up, moved 102 barriers by 4 kJ/mol (6%) on average, 13 of them by over 10, and by at most 26. Converging and vibrating the structures again in a triple-zeta basis on every atom moved 21 smaller cases' barriers by 1.2 kJ/mol (1.4%) on average, and by at most 4. The forces leave out the grid's response. Adding it, on a finer grid, moved 34 structures' free energies by 0.3 kJ/mol on average (0.4% of a typical barrier), and by at most 3.", "separate_reactants": {"about": "The zero of every level is the cluster alone at 1 mol/L, and the etchant together with its waters at 13.8 mol/L, which is pure water's 55.3 shared among such clusters, each in the continuum.", "cluster": {"centre": "Ge2", "centre's_charge": 1.45, "centre's_neighbours": [{"atoms": "Ge2–Si5", "group": "SiH₃, which leaves", "length_ang": 2.403, "bond_order": 0.9, "charge": 0.47}, {"atoms": "Ge2–O1", "group": "OH", "length_ang": 1.777, "bond_order": 0.81, "charge": -0.86, "hydrogen_bonds_accepted": 0, "angle_from_the_leaving_atom": 124}, {"atoms": "Ge2–F3", "group": "F", "length_ang": 1.781, "bond_order": 0.61, "charge": -0.59, "hydrogen_bonds_accepted": 0, "angle_from_the_leaving_atom": 113}, {"atoms": "Ge2–F4", "group": "F", "length_ang": 1.774, "bond_order": 0.63, "charge": -0.58, "hydrogen_bonds_accepted": 0, "angle_from_the_leaving_atom": 114}], "highest_filled_eV": -11.091, "lowest_empty_eV": 0.636, "imaginary_modes_counted_as_real_per_cm": ["46i"]}, "etchant_with_its_waters": {"molecules": "4 H₂O", "highest_filled_eV": -11.552}}, "mechanism": "associative: the centre takes a new group, and the bond breaks afterwards", "lowest_path_found": [{"point": "the reactants' complex", "molecules": "GeSiH₄OF₂ + 4 H₂O", "free_energy_at_25_C_kJ_per_mol": {"ωB97M-V": 12.1, "PBE0-D3(BJ)": 15.3, "r²SCAN-D4": 9.7, "LC-ωPBE-D3(BJ)": 16.0, "ωB97M-V in C-PCM": 8.9}, "energy_without_thermal_terms_by_ωB97M-V_kJ_per_mol": -37.5, "centre": "Ge2", "centre's_charge": 1.41, "centre's_neighbours": [{"atoms": "Ge2–Si5", "group": "SiH₃, which leaves", "length_ang": 2.39, "bond_order": 0.91, "charge": 0.47}, {"atoms": "Ge2–O1", "group": "OH", "length_ang": 1.776, "bond_order": 0.8, "charge": -0.85, "hydrogen_bonds_accepted": 1, "angle_from_the_leaving_atom": 125}, {"atoms": "Ge2–F3", "group": "F", "length_ang": 1.802, "bond_order": 0.58, "charge": -0.61, "hydrogen_bonds_accepted": 0, "angle_from_the_leaving_atom": 108}, {"atoms": "Ge2–F4", "group": "F", "length_ang": 1.781, "bond_order": 0.61, "charge": -0.58, "hydrogen_bonds_accepted": 0, "angle_from_the_leaving_atom": 119}]}, {"point": "saddle 1", "what": "Between the two ends of its descents, Ge2–O9 forms and H21 moves from O9 to O8.", "unstable_mode_per_cm": "58i", "that_mode_mostly_changes": ["Ge2–O9"], "free_energy_at_25_C_kJ_per_mol": {"ωB97M-V": 48.6, "PBE0-D3(BJ)": 48.6, "r²SCAN-D4": 41.8, "LC-ωPBE-D3(BJ)": 49.3, "ωB97M-V in C-PCM": 52.5}, "energy_without_thermal_terms_by_ωB97M-V_kJ_per_mol": -2.6, "centre": "Ge2", "centre's_charge": 1.41, "centre's_neighbours": [{"atoms": "Ge2–Si5", "group": "SiH₃, which leaves", "length_ang": 2.395, "bond_order": 0.91, "charge": 0.41}, {"atoms": "Ge2–O1", "group": "OH", "length_ang": 1.829, "bond_order": 0.72, "charge": -0.9, "hydrogen_bonds_accepted": 0, "angle_from_the_leaving_atom": 113}, {"atoms": "Ge2–F3", "group": "F", "length_ang": 1.841, "bond_order": 0.52, "charge": -0.59, "hydrogen_bonds_accepted": 1, "angle_from_the_leaving_atom": 111}, {"atoms": "Ge2–F4", "group": "F", "length_ang": 1.814, "bond_order": 0.57, "charge": -0.61, "hydrogen_bonds_accepted": 0, "angle_from_the_leaving_atom": 113}, {"atoms": "Ge2–O9", "group": "OH₂", "length_ang": 2.09, "bond_order": 0.37, "charge": -0.7, "hydrogen_bonds_accepted": 0, "angle_from_the_leaving_atom": 99}], "other_changing_bonds": [{"atoms": "O8–H21", "length_ang": 1.542, "bond_order": 0.19}, {"atoms": "O9–H21", "length_ang": 1.029, "bond_order": 0.65}]}, {"point": "intermediate 1", "what": "an adduct", "molecules": "GeSiH₅O₂F₂⁻ + H₃O⁺ + 2 H₂O", "free_energy_at_25_C_kJ_per_mol": {"ωB97M-V": 25.0, "PBE0-D3(BJ)": 21.1, "r²SCAN-D4": 10.1, "LC-ωPBE-D3(BJ)": 24.4, "ωB97M-V in C-PCM": 28.3}, "energy_without_thermal_terms_by_ωB97M-V_kJ_per_mol": -35.8, "centre": "Ge2", "centre's_charge": 1.38, "centre's_neighbours": [{"atoms": "Ge2–Si5", "group": "SiH₃, which leaves", "length_ang": 2.388, "bond_order": 0.91, "charge": 0.42}, {"atoms": "Ge2–O1", "group": "OH", "length_ang": 1.825, "bond_order": 0.7, "charge": -0.84, "hydrogen_bonds_accepted": 1, "angle_from_the_leaving_atom": 125}, {"atoms": "Ge2–F3", "group": "F", "length_ang": 1.914, "bond_order": 0.43, "charge": -0.63, "hydrogen_bonds_accepted": 1, "angle_from_the_leaving_atom": 95}, {"atoms": "Ge2–F4", "group": "F", "length_ang": 1.912, "bond_order": 0.44, "charge": -0.68, "hydrogen_bonds_accepted": 0, "angle_from_the_leaving_atom": 91}, {"atoms": "Ge2–O6", "group": "OH", "length_ang": 1.838, "bond_order": 0.67, "charge": -0.82, "hydrogen_bonds_accepted": 1, "angle_from_the_leaving_atom": 124}]}, {"point": "saddle 2", "what": "Between the two ends of its descents, Ge2–Si5 breaks and H18 moves from O8 to Si5.", "unstable_mode_per_cm": "1180i", "that_mode_mostly_changes": ["O8–H18", "Si5–H18"], "free_energy_at_25_C_kJ_per_mol": {"ωB97M-V": 194.6, "PBE0-D3(BJ)": 185.8, "r²SCAN-D4": 162.3, "LC-ωPBE-D3(BJ)": 194.2, "ωB97M-V in C-PCM": 198.0}, "energy_without_thermal_terms_by_ωB97M-V_kJ_per_mol": 148.2, "centre": "Ge2", "centre's_charge": 1.6, "centre's_neighbours": [{"atoms": "Ge2–Si5", "group": "SiH₄, which leaves", "length_ang": 2.663, "bond_order": 0.39, "charge": 0.57}, {"atoms": "Ge2–O1", "group": "OH", "length_ang": 1.785, "bond_order": 0.77, "charge": -0.86, "hydrogen_bonds_accepted": 0, "angle_from_the_leaving_atom": 106}, {"atoms": "Ge2–F3", "group": "F", "length_ang": 1.839, "bond_order": 0.5, "charge": -0.62, "hydrogen_bonds_accepted": 0, "angle_from_the_leaving_atom": 82}, {"atoms": "Ge2–F4", "group": "F", "length_ang": 1.861, "bond_order": 0.47, "charge": -0.6, "hydrogen_bonds_accepted": 1, "angle_from_the_leaving_atom": 87}, {"atoms": "Ge2–O6", "group": "OH", "length_ang": 1.793, "bond_order": 0.74, "charge": -0.83, "hydrogen_bonds_accepted": 1, "angle_from_the_leaving_atom": 138}], "other_changing_bonds": [{"atoms": "Si5–H18", "length_ang": 1.739, "bond_order": 0.45}, {"atoms": "O8–H18", "length_ang": 1.464, "bond_order": 0.2}]}, {"point": "the products' complex", "molecules": "GeH₃O₃F₂⁻ + SiH₄ + H₃O⁺ + H₂O", "free_energy_at_25_C_kJ_per_mol": {"ωB97M-V": 5.6, "PBE0-D3(BJ)": 16.2, "r²SCAN-D4": -5.5, "LC-ωPBE-D3(BJ)": 6.2, "ωB97M-V in C-PCM": 16.7}, "energy_without_thermal_terms_by_ωB97M-V_kJ_per_mol": -42.2, "centre": "Ge2", "centre's_charge": 1.81, "centre's_neighbours": [{"atoms": "Ge2–Si5", "group": "SiH₄, which leaves", "length_ang": 4.567, "bond_order": 0, "charge": 0.57}, {"atoms": "Ge2–O1", "group": "OH", "length_ang": 1.792, "bond_order": 0.75, "charge": -0.88, "hydrogen_bonds_accepted": 0}, {"atoms": "Ge2–F3", "group": "F", "length_ang": 1.861, "bond_order": 0.48, "charge": -0.65, "hydrogen_bonds_accepted": 0}, {"atoms": "Ge2–F4", "group": "F", "length_ang": 1.828, "bond_order": 0.51, "charge": -0.64, "hydrogen_bonds_accepted": 0}, {"atoms": "Ge2–O7", "group": "OH", "length_ang": 1.826, "bond_order": 0.65, "charge": -0.81, "hydrogen_bonds_accepted": 1}, {"atoms": "Ge2–O9", "group": "OH", "length_ang": 1.809, "bond_order": 0.69, "charge": -0.84, "hydrogen_bonds_accepted": 1}]}], "barrier": {"at_25_C_kJ_per_mol": {"ωB97M-V": 194.6, "PBE0-D3(BJ)": 185.8, "r²SCAN-D4": 162.3, "LC-ωPBE-D3(BJ)": 194.2, "ωB97M-V in C-PCM": 198.0}, "range_over_the_methods_kJ_per_mol": 35.7, "that_range_as_percent_of_ωB97M-V's_barrier": 18, "by_ωB97M-V_it_runs": "from the separate reactants to saddle 2", "its_parts_by_ωB97M-V_kJ_per_mol": {"energy_in_a_vacuum": 127.7, "the_continuum": 20.5, "zero_point_energy": -2.1, "thermal_enthalpy": -2.6, "minus_T_times_entropy": 51.0}, "the_same_rise_by_the_structures'_B3LYP-D4_kJ_per_mol": 201.7}, "rates": [{"celsius": 25, "barrier_by_ωB97M-V_kJ_per_mol": 194.6, "log10_of_the_rate_per_second_in_pure_water": {"ωB97M-V": -21.3, "PBE0-D3(BJ)": -19.8, "r²SCAN-D4": -15.6, "LC-ωPBE-D3(BJ)": -21.2, "ωB97M-V in C-PCM": -21.9}}, {"celsius": 80, "barrier_by_ωB97M-V_kJ_per_mol": 204.0, "log10_of_the_rate_per_second_in_pure_water": {"ωB97M-V": -17.3, "PBE0-D3(BJ)": -16.0, "r²SCAN-D4": -12.5, "LC-ωPBE-D3(BJ)": -17.3, "ωB97M-V in C-PCM": -17.8}}, {"celsius": 160, "barrier_by_ωB97M-V_kJ_per_mol": 217.7, "log10_of_the_rate_per_second_in_pure_water": {"ωB97M-V": -13.3, "PBE0-D3(BJ)": -12.2, "r²SCAN-D4": -9.4, "LC-ωPBE-D3(BJ)": -13.3, "ωB97M-V in C-PCM": -13.7}}], "another_path": {"mechanism": "associative: the centre takes a new group, and the bond breaks afterwards", "points": ["the reactants' complex", {"point": "held point 1", "what": "No lower saddle was found for this part, in which Ge2–O6 forms. In its place this is the structure relaxed with Ge2–O6 held apart, from which DFT falls to the bonded side when it's let go.", "force_left_on_that_bond_eV_per_ang": 0.08, "free_energy_at_25_C_kJ_per_mol": {"ωB97M-V": 20.4, "PBE0-D3(BJ)": 21.7, "r²SCAN-D4": 19.4, "LC-ωPBE-D3(BJ)": 22.1, "ωB97M-V in C-PCM": 21.6}, "energy_without_thermal_terms_by_ωB97M-V_kJ_per_mol": -27.7, "centre": "Ge2", "centre's_charge": 1.42, "centre's_neighbours": [{"atoms": "Ge2–Si5", "group": "SiH₃, which leaves", "length_ang": 2.401, "bond_order": 0.9, "charge": 0.47}, {"atoms": "Ge2–O1", "group": "OH", "length_ang": 1.774, "bond_order": 0.81, "charge": -0.84, "hydrogen_bonds_accepted": 1, "angle_from_the_leaving_atom": 124}, {"atoms": "Ge2–F3", "group": "F", "length_ang": 1.779, "bond_order": 0.62, "charge": -0.58, "hydrogen_bonds_accepted": 0, "angle_from_the_leaving_atom": 113}, {"atoms": "Ge2–F4", "group": "F", "length_ang": 1.78, "bond_order": 0.62, "charge": -0.59, "hydrogen_bonds_accepted": 0, "angle_from_the_leaving_atom": 113}, {"atoms": "Ge2–O6", "group": "OH₂", "length_ang": 3.457, "bond_order": 0, "charge": -0.84, "hydrogen_bonds_accepted": 0, "angle_from_the_leaving_atom": 65}]}, {"point": "intermediate 2", "what": "an adduct", "molecules": "GeSiH₆O₂F₂ + 3 H₂O", "free_energy_at_25_C_kJ_per_mol": {"ωB97M-V": 14.4, "PBE0-D3(BJ)": 18.7, "r²SCAN-D4": 12.8, "LC-ωPBE-D3(BJ)": 19.0, "ωB97M-V in C-PCM": 11.2}, "energy_without_thermal_terms_by_ωB97M-V_kJ_per_mol": -36.2, "centre": "Ge2", "centre's_charge": 1.4, "centre's_neighbours": [{"atoms": "Ge2–Si5", "group": "SiH₃, which leaves", "length_ang": 2.39, "bond_order": 0.91, "charge": 0.47}, {"atoms": "Ge2–O1", "group": "OH", "length_ang": 1.785, "bond_order": 0.78, "charge": -0.84, "hydrogen_bonds_accepted": 1, "angle_from_the_leaving_atom": 127}, {"atoms": "Ge2–F3", "group": "F", "length_ang": 1.782, "bond_order": 0.61, "charge": -0.58, "hydrogen_bonds_accepted": 0, "angle_from_the_leaving_atom": 118}, {"atoms": "Ge2–F4", "group": "F", "length_ang": 1.809, "bond_order": 0.57, "charge": -0.61, "hydrogen_bonds_accepted": 0, "angle_from_the_leaving_atom": 107}, {"atoms": "Ge2–O6", "group": "OH₂", "length_ang": 2.538, "bond_order": 0.16, "charge": -0.78, "hydrogen_bonds_accepted": 0, "angle_from_the_leaving_atom": 77}]}, {"point": "saddle 3", "what": "Between the two ends of its descents, Ge2–Si5 breaks, H17 moves from O7 to Si5, H19 moves from O6 to O8 and H20 moves from O8 to O7.", "unstable_mode_per_cm": "112i", "that_mode_mostly_changes": ["Ge2–Si5"], "free_energy_at_25_C_kJ_per_mol": {"ωB97M-V": 197.1, "PBE0-D3(BJ)": 185.7, "r²SCAN-D4": 177.8, "LC-ωPBE-D3(BJ)": 203.3, "ωB97M-V in C-PCM": 210.9}, "energy_without_thermal_terms_by_ωB97M-V_kJ_per_mol": 149.9, "centre": "Ge2", "centre's_charge": 1.86, "centre's_neighbours": [{"atoms": "Ge2–Si5", "group": "SiH₃, which leaves", "length_ang": 3.505, "bond_order": 0.1, "charge": -0.22}, {"atoms": "Ge2–O1", "group": "OH", "length_ang": 1.743, "bond_order": 0.86, "charge": -0.85, "hydrogen_bonds_accepted": 0, "angle_from_the_leaving_atom": 96}, {"atoms": "Ge2–F3", "group": "F", "length_ang": 1.757, "bond_order": 0.63, "charge": -0.58, "hydrogen_bonds_accepted": 0, "angle_from_the_leaving_atom": 162}, {"atoms": "Ge2–F4", "group": "F", "length_ang": 1.755, "bond_order": 0.63, "charge": -0.56, "hydrogen_bonds_accepted": 0, "angle_from_the_leaving_atom": 69}, {"atoms": "Ge2–O6", "group": "OH", "length_ang": 1.767, "bond_order": 0.79, "charge": -0.82, "hydrogen_bonds_accepted": 1, "angle_from_the_leaving_atom": 73}], "other_changing_bonds": [{"atoms": "O7–H17", "length_ang": 1.036, "bond_order": 0.65}, {"atoms": "O7–H20", "length_ang": 1.038, "bond_order": 0.63}, {"atoms": "O8–H20", "length_ang": 1.511, "bond_order": 0.2}]}, "the products' complex"], "barrier_at_25_C_kJ_per_mol": {"ωB97M-V": 197.1, "PBE0-D3(BJ)": 185.7, "r²SCAN-D4": 177.8, "LC-ωPBE-D3(BJ)": 203.3, "ωB97M-V in C-PCM": 210.9}}, "net_reaction": {"about": "That bond's reaction with the neutral reagent, between separate molecules in the continuum with no explicit water, each at 1 mol/L but for water, which is pure. Against eight measured equilibria, ωB97M-V's net reactions are 28 kJ/mol (109%) too favourable for the four in which HF replaces a borate's OH, and 6 (47%) off on average for the rest.", "smiles": "O + [OH][Ge]([F])([F])[SiH3] >> [OH][Ge]([OH])([F])[F] + [SiH4]", "free_energy_at_25_C_kJ_per_mol": {"ωB97M-V": -9.3, "PBE0-D3(BJ)": 1.4, "r²SCAN-D4": -9.9, "LC-ωPBE-D3(BJ)": -5.5, "CCSD(T)": -7.0, "ωB97M-V in C-PCM": -11.2}, "energy_without_thermal_terms_by_ωB97M-V_kJ_per_mol": 5.8}, "starts_in_the_search": 7912, "series": ["Ge–SiH₃, with OH or F on the centre, in which what changes is the number of F groups on the centre", "Ge(OH)F₂–SiH₃ with each etchant"], "structures_ang": {"the separate cluster": ["O -1.035 1.188 -1.608", "Ge 0.016 -0.058 -0.899", "F -0.536 -1.577 -1.648", "F 1.486 0.200 -1.857", "Si 0.407 -0.277 1.462", "H -1.753 1.467 -1.014", "H 0.933 1.030 1.906", "H -0.906 -0.601 2.056", "H 1.389 -1.372 1.602"], "the reactants' complex": ["O -0.577 1.348 -0.674", "Ge -1.811 0.312 0.071", "F -3.270 1.275 -0.366", "F -2.122 -0.974 -1.122", "Si -1.930 -0.231 2.395", "O 0.185 -1.375 0.603", "O 2.368 -0.576 -0.886", "O 0.782 0.372 -2.887", "O 1.741 1.604 0.672", "H 0.242 1.455 -0.112", "H -0.691 0.286 3.010", "H -3.126 0.451 2.940", "H -2.055 -1.699 2.498", "H 0.992 -1.182 0.069", "H -0.084 -2.267 0.341", "H 3.161 -1.078 -1.123", "H 1.925 -0.314 -1.732", "H 0.259 -0.311 -3.333", "H 0.189 0.729 -2.185", "H 2.161 0.837 0.221", "H 1.662 1.338 1.601"], "saddle 1": ["O -2.383 -2.140 1.808", "Ge -1.674 -0.881 0.688", "F -0.736 -2.198 -0.194", "F -3.347 -0.210 0.494", "Si -0.196 0.630 1.815", "O 1.745 2.745 -0.933", "O 1.916 -1.857 -0.874", "O 0.842 0.388 -2.067", "O -1.546 -0.064 -1.231", "H -1.758 -2.870 1.943", "H -0.506 0.574 3.262", "H 1.189 0.179 1.550", "H -0.428 1.986 1.270", "H 1.054 3.118 -0.364", "H 2.495 2.599 -0.336", "H 2.437 -1.661 -0.081", "H 1.024 -2.082 -0.540", "H 1.186 1.212 -1.646", "H 1.352 -0.354 -1.662", "H -2.066 0.751 -1.322", "H -0.599 0.134 -1.581"], "intermediate 1": ["O 1.236 0.064 -1.414", "Ge -0.307 -0.791 -0.946", "F 0.451 -1.021 0.797", "F -1.057 -0.359 -2.651", "Si -0.731 -3.116 -1.292", "O -1.515 0.357 -0.170", "O 0.449 0.491 2.977", "O -0.439 2.184 1.261", "O 1.636 2.456 -0.199", "H 1.200 0.276 -2.361", "H -2.188 -3.282 -1.512", "H -0.293 -3.920 -0.128", "H 0.010 -3.531 -2.509", "H -0.945 1.502 0.677", "H -2.115 0.699 -0.853", "H -0.191 0.174 3.633", "H 0.465 -0.195 2.264", "H 0.416 2.384 0.717", "H -0.121 1.620 2.054", "H 1.576 1.571 -0.651", "H 2.464 2.437 0.306"], "saddle 2": ["O -1.784 -0.799 -2.432", "Ge -0.696 -0.557 -1.038", "F -1.312 -2.010 -0.095", "F -0.197 1.107 -1.706", "Si -2.133 0.767 0.773", "O 0.946 -1.264 -1.168", "O 1.779 2.292 -0.187", "O 0.650 0.598 1.575", "O 1.979 -1.734 1.352", "H -2.316 -1.603 -2.312", "H -1.850 2.208 0.916", "H -2.383 0.058 2.040", "H -3.193 0.513 -0.228", "H 1.167 1.974 -0.882", "H 1.565 -0.649 -1.597", "H 1.161 -0.258 1.614", "H 1.193 1.225 1.020", "H -0.458 0.312 0.663", "H 1.666 -1.754 0.418", "H 1.549 -2.490 1.781", "H 2.666 2.065 -0.506"], "the products' complex": ["O -0.783 3.454 1.183", "Ge -0.326 1.812 0.630", "F -1.485 1.925 -0.821", "F 0.793 1.648 2.066", "Si -0.851 -1.796 -2.120", "O 0.317 -1.651 1.547", "O -1.221 0.339 1.233", "O 2.185 -0.876 0.099", "O 1.081 1.525 -0.470", "H -0.358 -0.863 1.469", "H -1.500 -2.261 -3.372", "H -0.019 -0.604 -2.410", "H 0.002 -2.880 -1.577", "H 1.873 0.036 -0.149", "H 0.591 -1.718 2.479", "H 3.021 -0.752 0.576", "H -1.944 0.106 0.626", "H -1.897 -1.444 -1.129", "H -1.429 3.839 0.569", "H 1.167 -1.358 0.966", "H 0.783 1.520 -1.395"], "held point 1": ["O 0.187 1.363 -0.865", "Ge -0.543 1.589 0.736", "F -2.195 0.960 0.533", "F -0.938 3.325 0.706", "Si 0.497 0.896 2.786", "O 0.375 -1.743 0.834", "O -1.438 -0.016 -2.646", "O -1.713 -2.186 -0.976", "O 2.311 -0.307 -0.719", "H 0.997 0.786 -0.836", "H -0.393 -0.110 3.398", "H 1.834 0.380 2.437", "H 0.581 2.126 3.605", "H 1.073 -1.326 0.293", "H -0.370 -1.891 0.208", "H -0.842 0.527 -2.081", "H -0.921 -0.219 -3.440", "H -2.580 -2.096 -0.550", "H -1.661 -1.427 -1.608", "H 3.093 0.039 -0.260", "H 2.645 -0.671 -1.555"], "intermediate 2": ["O 0.227 1.325 -0.791", "Ge -0.527 1.316 0.828", "F -2.151 0.606 0.641", "F -1.128 3.021 0.776", "Si 0.582 1.024 2.924", "O 0.060 -1.153 0.818", "O -1.432 0.079 -2.653", "O -1.529 -2.219 -1.148", "O 2.297 -0.499 -0.777", "H 1.004 0.715 -0.842", "H -0.254 0.103 3.721", "H 1.912 0.454 2.620", "H 0.695 2.352 3.568", "H 0.931 -1.171 0.373", "H -0.555 -1.572 0.164", "H -0.831 0.588 -2.061", "H -0.949 -0.009 -3.489", "H -2.450 -2.372 -0.890", "H -1.556 -1.432 -1.748", "H 3.150 -0.196 -0.430", "H 2.507 -0.961 -1.604"], "saddle 3": ["O -2.185 0.047 -0.157", "Ge -1.358 -1.096 -1.181", "F -2.452 -1.172 -2.555", "F -1.526 -2.737 -0.580", "Si 1.167 -1.885 1.117", "O 0.187 -0.817 -1.992", "O 1.169 1.301 0.535", "O 0.767 1.927 -1.899", "O -1.080 1.643 1.791", "H -1.672 0.507 0.551", "H 0.136 -2.361 2.114", "H 1.555 -3.198 0.475", "H 2.351 -1.688 2.043", "H 0.880 -0.980 -1.309", "H -1.073 1.340 2.714", "H 0.336 1.556 1.051", "H 1.147 0.265 0.533", "H 1.565 2.205 -2.377", "H 0.563 1.023 -2.225", "H 1.038 1.606 -0.448", "H -1.515 2.512 1.800"]}, "run_times": ["search by a learned potential (OrbMol-v2) plus a model of solvation, 2 runs (12 to 21 atoms): 287 to 1,341 s each on 16 vCPUs (AMD EPYC, Intel Xeon).", "convergence of saddles, with the descents to their ends, by B3LYP-D4 in C-PCM water, in PySCF, 5 runs (21 atoms): 448 to 749 s each on 8 vCPUs (AMD EPYC, Intel Xeon).", "relaxation of the lowest candidates by B3LYP-D4 in C-PCM water, in PySCF, 6 runs (21 atoms): 38 to 299 s each on 8 vCPUs (AMD EPYC, Intel Xeon).", "vibrations by B3LYP-D4 in C-PCM water, in PySCF, 9 runs (21 atoms): 395 to 541 s each on 16 vCPUs (AMD EPYC).", "def2-TZVPD single points in PySCF, in four functionals in SMD water, and in ωB97M-V also in C-PCM and a vacuum, 16 runs (3 to 21 atoms): 18 to 632 s each on 4 vCPUs (AMD EPYC, Intel Xeon).", "search by a learned potential (OrbMol-v2) plus a model of solvation, 4 runs (3 to 9 atoms): 10 to 177 s each on 4 vCPUs (AMD EPYC).", "relaxation of the lowest candidates by B3LYP-D4 in C-PCM water, in PySCF, 5 runs (3 to 12 atoms): 15 to 133 s each on 4 vCPUs (AMD EPYC).", "vibrations by B3LYP-D4 in C-PCM water, in PySCF, 5 runs (3 to 12 atoms): 7 to 235 s each on 4 vCPUs (AMD EPYC, Intel Xeon)."]}